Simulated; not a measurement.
{"material": "amorphous SiO₂/largely crystalline HfO₂ with an oxide layer of 75% Ba and 25% La", "family": "dipole layers between amorphous silica and largely crystalline hafnia", "design": {"dopant": "Ba", "codopant": "La", "share": 25}, "added_cations_1e14_per_cm2": {"Ba": 5.44, "La": 1.81}, "method": "Learned potentials made this structure. NEP89 quenched the two films, and PET-MAD relaxed them, and then, with every mass set to 25 u, melted the middle of the stack at 5000 K, held it at 3200 K for 4.5 ps, cooled it to 1400 K in 9 ps and then to 100 K, and relaxed it. r²SCAN at 500 eV (PAW, Γ point, dipole correction) then relaxed it for up to 12 steps, towards 0.12 eV/Å. Atoms tagged 0 stayed where the potentials put them, and those tagged 2 moved as one body. The undoped stacks' and crystalline oxides' values were calculated beforehand in the DFT code, with the same PAW files. A threshold shift is the vacuum step of a blank, which is the same stack with a layer of HfO₂, less this stack's.", "check_against_measurements": "This method missed its check: for six elements, differences between mean shifts were 0.32 V off, where 0.25 was allowed and predicting no change gives 0.44. That supports a large change's direction, and not its size. The other quantities are unchecked. No measured shift was compared for Ba.", "limits": "There is no silicon channel, gate metal or fixed charge, and the layer was put at the interface by hand. The potentials have no explicit long-range electrostatics. PET-MAD's energies favour large dipoles more than r²SCAN's do, so it probably exaggerates differences between layers. The slab's free faces can set its gap. The melt's height is fixed by an assumed volume for each oxide, which the added thickness mostly repeats.", "note": "This is one small glass. Its step scatters from glass to glass by 0.6 to 1.2 V, depending on the layer, so only the mean of many is a prediction. A state's shares are as the DFT code divides it among the atoms, and another division would give other shares.", "zero_of_the_shifts": "The blank only adds HfO₂ to HfO₂, which should shift nothing, yet its vacuum step lies 0.26 ± 0.05 V from that of the stack with no layer, for an unknown cause. So the zero of these shifts is unsure by about that much, and those from the blank were mostly more negative than the measured ones.", "threshold_shift_of_all_cells_V": {"mean": -1.266, "standard_error": 0.076, "cells": 128, "mean_from_the_stack_with_no_layer": -1.001}, "r2SCAN": {"vacuum_step_hafnia_less_silica_eV": 0.152, "slab_gap_eV": 3.69, "highest_filled_state_shares": {"O": 0.95, "Si": 0.0, "Hf": 0.05, "La": 0.0, "Ba": 0.0}, "lowest_empty_state_shares": {"O": 0.53, "Si": 0.1, "Hf": 0.01, "La": 0.02, "Ba": 0.34}, "threshold_shift_V": -1.613, "largest_force_left_eV_per_angstrom": 0.666, "dopants": {"Ba": {"effective_coordination_number": 5.95, "oxygen_bond_angstrom": 2.739, "share_of_its_oxygens_on_Si": 0.5, "share_of_its_oxygens_on_Hf": 0.56}, "La": {"effective_coordination_number": 5.11, "oxygen_bond_angstrom": 2.418, "share_of_its_oxygens_on_Si": 0.3, "share_of_its_oxygens_on_Hf": 0.8}}, "Si_O_Si_bridges": 43, "oxygens_on_one_Si": 10, "O_O_bonds": 0}, "structure_from_the_learned_potentials": {"cell_angstrom": [10.5, 10.5, 30.0], "elements": "O Si O O O O O O O O O O O Si Si Si O O Si Si O O O O Si Si O Si Si O Si O Si O O O O Si O Si Si O O O Si O O O O O Si O O O O O O O Si O Si O Si O O Si Si Si Si O O O Hf O O Hf Hf O O O O O O O O O O O O Hf O O O Hf O Hf O O O O O O Hf O Hf O O Hf Hf Hf O O Hf O O O Hf Hf O O O O Hf O Hf Hf O Hf O Hf O Hf O O Hf Hf O O O Hf O O O Hf La O O O O Ba Ba O O Ba Ba O O La Ba O Ba", "tags": "01100111000100001100110111110001100100111000001010010110000111100011001111121122222111212221111211212221112211212222112211212122112221122211121211111111111111111", "positions_angstrom": [[9.02, 7.674, 6.28], [7.498, 8.226, 12.372], [3.645, 7.714, 10.839], [6.569, 7.898, 8.89], [5.704, 0.952, 7.931], [3.59, 1.826, 15.466], [9.202, 5.159, 14.831], [2.578, 1.521, 10.267], [7.184, 9.766, 6.342], [5.627, 4.313, 5.714], [6.888, 3.154, 7.598], [1.715, 4.065, 11.238], [9.786, 10.264, 6.239], [10.114, 6.482, 6.618], [3.222, 9.884, 6.56], [6.782, 3.162, 5.97], [10.394, 7.61, 14.497], [4.509, 6.474, 15.363], [4.653, 4.762, 6.979], [9.652, 3.538, 6.254], [5.651, 5.952, 10.573], [1.913, 9.385, 10.026], [3.261, 10.345, 8.112], [5.836, 2.388, 9.999], [4.818, 6.874, 11.617], [2.206, 7.744, 10.012], [5.816, 4.414, 14.23], [9.59, 6.382, 13.87], [9.175, 4.836, 8.876], [6.327, 1.685, 5.48], [5.993, 0.391, 6.408], [6.876, 10.346, 9.969], [6.523, 0.366, 13.603], [0.166, 2.249, 6.113], [3.303, 5.57, 6.555], [10.409, 5.568, 12.665], [5.41, 5.811, 7.945], [2.508, 6.942, 6.972], [5.29, 10.148, 14.323], [2.681, 2.783, 14.504], [7.622, 8.993, 9.532], [2.224, 7.022, 8.564], [3.272, 8.268, 6.48], [9.987, 6.098, 8.21], [8.67, 9.215, 6.77], [1.891, 0.118, 5.938], [8.206, 8.312, 10.895], [4.352, 3.371, 7.816], [8.092, 1.895, 11.302], [10.084, 5.055, 5.808], [0.534, 0.724, 6.642], [9.877, 4.669, 10.325], [1.067, 7.062, 6.26], [0.467, 1.682, 11.795], [5.875, 7.983, 12.176], [8.748, 9.251, 8.392], [8.274, 3.358, 5.398], [9.363, 3.619, 7.838], [5.638, 2.512, 8.404], [2.784, 2.255, 12.888], [6.762, 1.242, 10.817], [7.395, 1.569, 14.17], [0.6, 5.277, 11.244], [4.597, 10.316, 5.84], [0.81, 0.624, 8.272], [6.348, 6.304, 9.145], [1.795, 2.44, 11.533], [4.485, 5.27, 14.259], [2.168, 0.381, 9.161], [7.698, 5.417, 9.14], [8.195, 6.966, 13.116], [1.217, 6.739, 10.824], [2.905, 7.381, 19.36], [0.218, 8.876, 20.938], [7.305, 9.212, 18.379], [1.89, 0.728, 24.169], [8.272, 0.209, 17.395], [10.375, 6.733, 17.116], [3.638, 7.127, 24.601], [3.638, 9.934, 24.541], [7.137, 9.936, 24.549], [7.14, 1.878, 24.6], [3.639, 4.685, 24.546], [6.615, 1.28, 16.97], [8.469, 0.761, 19.694], [4.023, 5.452, 19.42], [8.879, 4.731, 22.593], [8.772, 7.085, 19.694], [8.888, 7.453, 22.785], [8.888, 0.731, 24.171], [5.387, 9.979, 22.588], [1.462, 9.754, 15.898], [4.195, 6.012, 12.79], [6.709, 7.423, 19.126], [3.723, 0.832, 18.106], [1.889, 5.979, 24.174], [4.804, 7.836, 18.533], [4.332, 4.039, 16.858], [8.878, 9.98, 22.587], [1.197, 2.686, 15.162], [7.137, 4.687, 24.555], [5.388, 4.731, 22.592], [5.39, 0.73, 24.173], [5.57, 2.905, 18.961], [5.383, 4.229, 20.407], [7.113, 8.735, 20.889], [3.639, 1.875, 24.599], [0.14, 3.316, 23.073], [1.757, 9.993, 20.446], [1.905, 4.299, 20.257], [1.886, 4.727, 22.591], [6.652, 5.87, 20.443], [3.641, 8.565, 23.07], [1.89, 2.2, 22.782], [5.389, 7.452, 22.788], [1.886, 9.976, 22.586], [4.592, 5.878, 17.327], [9.735, 2.315, 19.442], [0.137, 9.935, 24.539], [0.14, 7.127, 24.599], [3.601, 3.355, 20.981], [2.046, 9.084, 18.716], [0.14, 8.564, 23.069], [0.049, 3.622, 20.92], [7.139, 3.321, 23.076], [8.937, 9.177, 20.041], [7.14, 7.129, 24.602], [3.64, 3.316, 23.073], [9.888, 9.518, 18.211], [10.434, 8.551, 16.402], [0.141, 1.876, 24.598], [8.888, 5.981, 24.176], [5.391, 2.203, 22.787], [7.261, 3.504, 21.009], [8.567, 5.184, 20.518], [5.39, 5.98, 24.177], [8.889, 2.204, 22.785], [0.138, 4.685, 24.544], [3.081, 4.382, 14.465], [4.853, 2.151, 17.222], [3.409, 8.756, 20.894], [1.889, 7.45, 22.784], [1.488, 6.169, 20.053], [7.138, 8.57, 23.073], [1.52, 1.175, 17.229], [0.934, 1.164, 19.728], [2.702, 6.669, 17.392], [1.381, 3.578, 18.455], [8.918, 9.767, 15.802], [7.708, 4.013, 16.493], [7.622, 4.01, 12.534], [7.626, 9.659, 13.108], [5.814, 0.836, 12.119], [4.013, 9.158, 16.348], [5.707, 0.429, 20.23], [8.89, 4.105, 18.913], [6.579, 6.054, 17.642], [1.086, 5.082, 16.602], [3.563, 10.168, 12.459], [9.62, 1.823, 17.463], [9.792, 0.752, 13.722]]}, "structure_after_r2SCAN": {"cell_angstrom": [10.5, 10.5, 30.0], "elements": "O Si O O O O O O O O O O O Si Si Si O O Si Si O O O O Si Si O Si Si O Si O Si O O O O Si O Si Si O O O Si O O O O O Si O O O O O O O Si O Si O Si O O Si Si Si Si O O O Hf O O Hf Hf O O O O O O O O O O O O Hf O O O Hf O Hf O O O O O O Hf O Hf O O Hf Hf Hf O O Hf O O O Hf Hf O O O O Hf O Hf Hf O Hf O Hf O Hf O O Hf Hf O O O Hf O O O Hf La O O O O Ba Ba O O Ba Ba O O La Ba O Ba", "tags": "01100111000100001100110111110001100100111000001010010110000111100011001111121122222111212221111211212221112211212222112211212122112221122211121211111111111111111", "positions_angstrom": [[9.02, 7.674, 6.28], [7.603, 8.162, 12.358], [3.739, 7.8, 10.771], [6.569, 7.898, 8.89], [5.704, 0.952, 7.931], [3.576, 1.693, 15.298], [9.327, 5.086, 14.819], [2.45, 1.513, 10.286], [7.184, 9.766, 6.342], [5.627, 4.313, 5.714], [6.888, 3.154, 7.598], [1.741, 4.061, 11.198], [9.786, 10.264, 6.239], [10.114, 6.482, 6.618], [3.222, 9.884, 6.56], [6.782, 3.162, 5.97], [10.623, 7.449, 14.646], [4.527, 6.379, 15.175], [4.653, 4.762, 6.979], [9.652, 3.538, 6.254], [5.648, 5.953, 10.547], [1.926, 9.392, 10.019], [3.261, 10.345, 8.112], [5.685, 2.314, 9.992], [4.855, 6.893, 11.584], [2.262, 7.764, 10.011], [5.957, 4.467, 13.833], [9.719, 6.363, 13.907], [9.175, 4.836, 8.876], [6.327, 1.685, 5.48], [5.993, 0.391, 6.408], [6.839, 10.288, 10.006], [6.865, 0.385, 13.579], [0.166, 2.249, 6.113], [3.303, 5.57, 6.555], [10.492, 5.557, 12.661], [5.41, 5.811, 7.945], [2.508, 6.942, 6.972], [5.562, 10.234, 14.244], [2.692, 2.724, 14.413], [7.63, 8.968, 9.535], [2.224, 7.022, 8.564], [3.272, 8.268, 6.48], [9.987, 6.098, 8.21], [8.67, 9.215, 6.77], [1.891, 0.118, 5.938], [8.25, 8.229, 10.849], [4.352, 3.371, 7.816], [8.234, 2.1, 10.626], [10.084, 5.055, 5.808], [0.534, 0.724, 6.642], [9.917, 4.721, 10.313], [1.067, 7.062, 6.26], [0.282, 1.863, 11.934], [5.963, 7.946, 12.194], [8.748, 9.251, 8.392], [8.274, 3.358, 5.398], [9.363, 3.619, 7.838], [5.638, 2.512, 8.404], [2.733, 2.149, 12.815], [6.884, 1.316, 10.645], [7.883, 1.474, 14.151], [0.662, 5.294, 11.231], [4.597, 10.316, 5.84], [0.81, 0.624, 8.272], [6.348, 6.304, 9.145], [1.677, 2.438, 11.544], [4.557, 5.203, 14.041], [2.168, 0.381, 9.161], [7.698, 5.417, 9.14], [8.346, 6.98, 13.155], [1.297, 6.756, 10.84], [2.669, 7.185, 19.092], [-0.339, 8.624, 20.868], [7.028, 9.161, 18.357], [1.353, 0.539, 24.037], [8.134, 0.034, 17.322], [10.076, 6.61, 17.217], [3.102, 6.938, 24.468], [3.102, 9.745, 24.409], [6.601, 9.746, 24.417], [6.604, 1.688, 24.467], [3.103, 4.495, 24.414], [6.59, 1.248, 16.793], [8.215, 0.713, 19.635], [3.692, 5.237, 19.082], [8.343, 4.542, 22.461], [8.356, 6.89, 19.675], [8.352, 7.263, 22.653], [8.352, 0.541, 24.039], [4.851, 9.79, 22.455], [1.313, 9.811, 15.863], [4.089, 6.049, 12.671], [6.484, 7.267, 18.929], [3.621, 0.472, 17.764], [1.353, 5.79, 24.041], [4.539, 7.679, 18.319], [4.69, 3.874, 16.58], [8.342, 9.79, 22.455], [1.226, 2.702, 15.106], [6.601, 4.497, 24.422], [4.852, 4.541, 22.46], [4.854, 0.54, 24.04], [5.038, 2.545, 18.955], [4.902, 4.028, 20.267], [6.586, 8.551, 20.788], [3.103, 1.686, 24.467], [-0.396, 3.126, 22.941], [1.171, 9.658, 20.227], [1.43, 4.202, 20.198], [1.35, 4.537, 22.458], [6.156, 5.673, 20.174], [3.105, 8.375, 22.938], [1.354, 2.011, 22.649], [4.853, 7.262, 22.655], [1.35, 9.786, 22.454], [4.448, 5.741, 17.101], [9.503, 2.205, 19.231], [-0.399, 9.745, 24.406], [-0.396, 6.938, 24.467], [3.085, 3.246, 20.851], [1.558, 8.739, 18.404], [-0.397, 8.374, 22.937], [-0.437, 3.516, 20.788], [6.603, 3.131, 22.944], [8.383, 9.198, 20.142], [6.604, 6.939, 24.469], [3.104, 3.126, 22.941], [9.622, 9.421, 18.406], [10.494, 8.449, 16.799], [-0.395, 1.686, 24.466], [8.352, 5.792, 24.044], [4.855, 2.013, 22.655], [6.741, 3.348, 20.891], [8.069, 4.961, 20.385], [4.854, 5.791, 24.045], [8.353, 2.014, 22.653], [-0.398, 4.496, 24.412], [3.203, 4.266, 14.298], [4.802, 1.921, 17.071], [2.907, 8.618, 20.64], [1.353, 7.26, 22.651], [1.256, 6.079, 19.929], [6.602, 8.38, 22.941], [1.466, 1.217, 17.158], [0.751, 1.0, 19.625], [2.489, 6.536, 17.063], [0.915, 3.451, 18.376], [8.936, 9.475, 15.91], [7.496, 3.947, 16.264], [8.164, 3.692, 12.58], [7.836, 9.616, 13.024], [6.226, 1.055, 12.152], [3.844, 8.999, 16.023], [5.036, 0.107, 20.068], [8.425, 3.878, 18.765], [6.416, 6.017, 17.378], [0.759, 5.002, 16.43], [3.98, 10.363, 12.254], [9.481, 1.613, 17.3], [10.218, 0.221, 13.925]]}, "run_times": ["melt and quench of 2 cells with the learned potential PET-MAD, 64 runs (161 atoms): 2,527 to 5,559 s each on 4 vCPUs (AMD EPYC, Intel Xeon).", "r²SCAN relaxation, 128 runs (161 atoms): 138 to 1,475 s each on 16 vCPUs (AMD EPYC, Intel Xeon).", "HSE06 single point, 4 runs (161 atoms): 414 to 770 s each on 16 vCPUs (AMD EPYC, Intel Xeon)."]}